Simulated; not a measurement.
{"material": "amorphous SiO₂/largely crystalline HfO₂ with an oxide layer of 75% Po and 25% Lu", "family": "dipole layers between amorphous silica and largely crystalline hafnia", "design": {"dopant": "Lu", "codopant": "Po", "share": 75}, "added_cations_1e14_per_cm2": {"Lu": 1.81, "Po": 5.44}, "method": "Learned potentials made this structure. NEP89 quenched the two films, and PET-MAD relaxed them, and then, with every mass set to 25 u, melted the middle of the stack at 5000 K, held it at 3200 K for 4.5 ps, cooled it to 1400 K in 9 ps and then to 100 K, and relaxed it. r²SCAN at 500 eV (PAW, Γ point, dipole correction) then relaxed it for up to 12 steps, towards 0.12 eV/Å. Atoms tagged 0 stayed where the potentials put them, and those tagged 2 moved as one body. The undoped stacks' and crystalline oxides' values were calculated beforehand in the DFT code, with the same PAW files. A threshold shift is the vacuum step of a blank, which is the same stack with a layer of HfO₂, less this stack's.", "check_against_measurements": "This method missed its check: for six elements, differences between mean shifts were 0.32 V off, where 0.25 was allowed and predicting no change gives 0.44. That supports a large change's direction, and not its size. The other quantities are unchecked. No measured shift was compared for Lu. No measured shift was compared for Po.", "limits": "There is no silicon channel, gate metal or fixed charge, and the layer was put at the interface by hand. The potentials have no explicit long-range electrostatics. PET-MAD's energies favour large dipoles more than r²SCAN's do, so it probably exaggerates differences between layers. The slab's free faces can set its gap. The melt's height is fixed by an assumed volume for each oxide, which the added thickness mostly repeats.", "note": "This is one small glass. Its step scatters from glass to glass by 0.6 to 1.2 V, depending on the layer, so only the mean of many is a prediction. A state's shares are as the DFT code divides it among the atoms, and another division would give other shares.", "zero_of_the_shifts": "The blank only adds HfO₂ to HfO₂, which should shift nothing, yet its vacuum step lies 0.26 ± 0.05 V from that of the stack with no layer, for an unknown cause. So the zero of these shifts is unsure by about that much, and those from the blank were mostly more negative than the measured ones.", "threshold_shift_of_all_cells_V": {"mean": -0.796, "standard_error": 0.071, "cells": 125, "mean_from_the_stack_with_no_layer": -0.527}, "r2SCAN": {"vacuum_step_hafnia_less_silica_eV": -0.642, "slab_gap_eV": 2.512, "highest_filled_state_shares": {"Si": 0.0, "O": 0.95, "Hf": 0.04, "Po": 0.0, "Lu": 0.0}, "lowest_empty_state_shares": {"Si": 0.02, "O": 0.47, "Hf": 0.01, "Po": 0.49, "Lu": 0.01}, "threshold_shift_V": -1.76, "largest_force_left_eV_per_angstrom": 0.065, "dopants": {"Lu": {"effective_coordination_number": 4.48, "oxygen_bond_angstrom": 2.185, "share_of_its_oxygens_on_Si": 0.7, "share_of_its_oxygens_on_Hf": 0.0}, "Po": {"effective_coordination_number": 3.81, "oxygen_bond_angstrom": 2.101, "share_of_its_oxygens_on_Si": 0.27, "share_of_its_oxygens_on_Hf": 0.64}}, "Si_O_Si_bridges": 40, "oxygens_on_one_Si": 16, "O_O_bonds": 0}, "structure_from_the_learned_potentials": {"cell_angstrom": [10.5, 10.5, 30.0], "elements": "Si O O O O O Si Si Si O O Si O O O O Si O Si O O Si Si O O O Si O O Si O O Si Si O Si O Si O O Si Si Si O O O O O Si O O O O O O O O O Si O O O Si O Si O Si O O O Si O Hf Hf Hf O O O O O O O O O O O O Hf Hf Hf O O Hf Hf Hf O Hf Hf O Hf Hf O O O O O Hf O O O Hf Hf O Hf O O O Hf O Hf O O O O O O O O Hf O O O O O O Hf Hf Hf O Hf O O O O O O O Po Po O Lu O Po O O O Po O O Lu O O O Po O Po O", "tags": "11100010111010010101100000010100011110001100100101010010101101101001010122221122211221111112112221212121112211112111221221111222221221212221112211111111111111111111111", "positions_angstrom": [[1.804, 3.838, 15.072], [8.944, 5.603, 10.094], [6.559, 8.395, 9.892], [1.648, 9.165, 5.844], [3.771, 7.743, 5.466], [7.476, 1.032, 6.107], [2.811, 5.416, 10.54], [8.667, 5.42, 8.52], [8.38, 8.886, 13.467], [4.278, 6.547, 13.372], [4.12, 4.514, 10.761], [5.131, 8.196, 6.253], [3.208, 0.981, 12.344], [7.151, 5.95, 8.401], [3.136, 3.356, 7.41], [9.597, 8.333, 14.396], [9.757, 3.975, 6.498], [3.459, 1.117, 15.066], [4.71, 3.02, 7.382], [10.109, 3.878, 12.827], [1.891, 4.496, 9.503], [0.182, 9.459, 6.46], [2.316, 7.725, 6.163], [6.136, 0.165, 8.13], [9.752, 8.157, 6.123], [8.655, 4.036, 7.687], [6.038, 0.501, 6.57], [1.307, 0.126, 13.936], [9.465, 2.635, 5.693], [2.678, 6.377, 13.36], [4.958, 1.707, 6.444], [1.26, 6.576, 5.744], [10.224, 6.617, 6.308], [6.547, 0.732, 14.256], [1.052, 8.146, 18.942], [5.289, 3.474, 10.393], [7.436, 4.812, 14.826], [5.891, 5.716, 7.412], [1.317, 1.88, 8.711], [0.708, 3.971, 7.215], [6.302, 9.976, 9.635], [7.132, 3.247, 15.397], [0.189, 0.71, 8.87], [9.818, 6.382, 7.88], [8.679, 1.616, 12.126], [0.458, 9.828, 8.036], [9.933, 0.17, 5.744], [6.645, 4.348, 10.518], [9.016, 1.282, 6.461], [5.765, 3.313, 16.251], [6.062, 6.858, 6.238], [10.292, 0.457, 10.389], [9.345, 1.273, 8.081], [4.539, 5.926, 8.303], [3.263, 6.96, 10.08], [2.402, 7.455, 7.773], [5.898, 0.664, 15.763], [9.585, 5.311, 5.57], [2.476, 1.231, 13.793], [2.29, 5.319, 14.579], [4.741, 8.423, 7.824], [6.514, 8.296, 15.533], [4.738, 0.832, 11.829], [5.104, 2.772, 8.926], [8.874, 0.292, 11.212], [5.697, 9.625, 5.747], [1.774, 3.389, 8.28], [2.115, 5.68, 11.967], [5.662, 4.224, 6.812], [5.091, 6.209, 16.449], [3.788, 7.325, 8.58], [7.618, 0.263, 10.2], [4.429, 4.446, 24.094], [7.929, 9.698, 24.112], [6.179, 1.781, 22.997], [7.929, 0.666, 22.72], [8.31, 1.99, 18.542], [7.913, 4.837, 17.378], [6.181, 8.404, 24.481], [4.43, 3.193, 22.509], [7.933, 8.448, 22.526], [3.826, 8.139, 18.265], [5.589, 0.222, 13.056], [6.177, 5.593, 24.526], [6.176, 0.347, 24.533], [0.147, 5.502, 17.606], [1.984, 4.207, 19.644], [7.885, 8.205, 20.284], [9.622, 0.435, 18.118], [4.342, 8.035, 20.313], [5.633, 9.696, 20.003], [4.429, 0.665, 22.712], [7.815, 2.782, 20.294], [0.673, 9.16, 20.555], [4.429, 9.7, 24.109], [0.929, 0.667, 22.712], [0.929, 4.447, 24.099], [9.569, 3.683, 17.369], [4.431, 8.445, 22.525], [6.737, 5.778, 18.523], [7.928, 4.445, 24.097], [8.516, 2.688, 15.965], [2.679, 0.35, 24.53], [2.344, 8.283, 16.294], [4.409, 2.667, 18.79], [8.493, 6.382, 19.493], [2.681, 7.036, 23.006], [9.676, 3.154, 24.472], [9.738, 3.964, 19.626], [6.826, 2.326, 14.068], [2.218, 9.579, 17.977], [0.874, 2.435, 19.984], [9.682, 8.406, 24.482], [4.393, 0.768, 19.962], [9.67, 1.838, 20.925], [0.934, 0.335, 19.372], [7.93, 5.921, 22.714], [9.678, 1.784, 23.001], [0.211, 4.048, 15.496], [9.681, 7.037, 23.007], [2.681, 5.594, 24.527], [2.771, 1.897, 20.822], [6.156, 7.179, 20.895], [9.775, 7.669, 21.01], [0.362, 2.241, 18.01], [2.68, 3.154, 24.464], [0.924, 3.194, 22.515], [9.68, 0.349, 24.534], [2.679, 1.783, 22.995], [7.929, 3.194, 22.512], [2.724, 7.083, 20.952], [9.679, 5.594, 24.527], [0.931, 5.918, 22.713], [0.592, 10.076, 16.79], [0.93, 8.444, 22.525], [4.242, 2.078, 16.621], [0.929, 9.701, 24.108], [6.18, 7.036, 23.005], [6.178, 3.152, 24.466], [0.925, 9.002, 14.921], [6.606, 4.333, 19.903], [3.776, 0.471, 17.938], [4.43, 5.919, 22.708], [2.679, 8.406, 24.479], [7.985, 5.164, 12.443], [1.812, 7.691, 13.681], [7.391, 7.638, 13.006], [0.094, 5.885, 19.562], [6.31, 9.436, 17.122], [7.815, 10.238, 14.164], [5.996, 6.598, 14.515], [2.765, 3.446, 16.32], [9.392, 5.303, 14.065], [4.963, 10.417, 10.504], [9.0, 9.41, 12.034], [1.921, 2.769, 13.858], [4.01, 4.124, 20.181], [6.134, 1.76, 20.835], [5.319, 2.305, 11.483], [7.18, 6.658, 10.916], [6.908, 7.837, 18.439], [8.235, 9.965, 17.105], [2.979, 9.689, 20.208], [8.706, 3.568, 11.303], [9.187, 9.729, 19.742], [3.264, 6.453, 17.2], [4.516, 5.8, 18.968]]}, "structure_after_r2SCAN": {"cell_angstrom": [10.5, 10.5, 30.0], "elements": "Si O O O O O Si Si Si O O Si O O O O Si O Si O O Si Si O O O Si O O Si O O Si Si O Si O Si O O Si Si Si O O O O O Si O O O O O O O O O Si O O O Si O Si O Si O O O Si O Hf Hf Hf O O O O O O O O O O O O Hf Hf Hf O O Hf Hf Hf O Hf Hf O Hf Hf O O O O O Hf O O O Hf Hf O Hf O O O Hf O Hf O O O O O O O O Hf O O O O O O Hf Hf Hf O Hf O O O O O O O Po Po O Lu O Po O O O Po O O Lu O O O Po O Po O", "tags": "11100010111010010101100000010100011110001100100101010010101101101001010122221122211221111112112221212121112211112111221221111222221221212221112211111111111111111111111", "positions_angstrom": [[1.842, 3.485, 15.088], [8.929, 5.58, 10.092], [6.564, 8.325, 9.85], [1.648, 9.165, 5.844], [3.771, 7.743, 5.466], [7.476, 1.032, 6.107], [2.925, 5.364, 10.525], [8.667, 5.42, 8.52], [8.366, 8.731, 13.421], [4.267, 6.337, 13.329], [4.349, 4.609, 10.708], [5.131, 8.196, 6.253], [3.158, 0.659, 12.362], [7.151, 5.95, 8.401], [3.136, 3.356, 7.41], [9.56, 8.077, 14.319], [9.757, 3.975, 6.498], [3.437, 0.75, 15.092], [4.71, 3.02, 7.382], [10.17, 3.713, 12.915], [1.985, 4.442, 9.517], [0.182, 9.459, 6.46], [2.316, 7.725, 6.163], [6.136, 0.165, 8.13], [9.752, 8.157, 6.123], [8.655, 4.036, 7.687], [6.038, 0.501, 6.57], [1.287, -0.239, 13.961], [9.465, 2.635, 5.693], [2.685, 6.07, 13.375], [4.958, 1.707, 6.444], [1.26, 6.576, 5.744], [10.224, 6.617, 6.308], [6.482, 0.482, 14.293], [1.144, 7.664, 18.975], [5.339, 3.355, 10.422], [7.469, 4.501, 14.865], [5.891, 5.716, 7.412], [1.317, 1.88, 8.711], [0.708, 3.971, 7.215], [6.3, 9.91, 9.606], [7.143, 2.945, 15.469], [0.189, 0.71, 8.87], [9.818, 6.382, 7.88], [8.573, 1.606, 12.077], [0.458, 9.828, 8.036], [9.933, 0.17, 5.744], [6.806, 4.032, 10.568], [9.016, 1.282, 6.461], [5.795, 2.96, 16.364], [6.062, 6.858, 6.238], [10.266, 0.476, 10.392], [9.345, 1.273, 8.081], [4.539, 5.926, 8.303], [3.269, 6.94, 10.086], [2.402, 7.455, 7.773], [5.853, 0.306, 15.798], [9.585, 5.311, 5.57], [2.452, 0.874, 13.828], [2.344, 4.954, 14.557], [4.741, 8.423, 7.824], [6.68, 7.896, 15.495], [4.684, 0.664, 11.828], [5.104, 2.772, 8.926], [8.846, 0.258, 11.21], [5.697, 9.625, 5.747], [1.774, 3.389, 8.28], [2.178, 5.438, 11.942], [5.662, 4.224, 6.812], [4.976, 5.873, 16.235], [3.788, 7.325, 8.58], [7.616, 0.181, 10.175], [4.52, 3.877, 24.053], [8.02, 9.129, 24.071], [6.27, 1.212, 22.956], [8.02, 0.097, 22.679], [8.374, 1.563, 18.507], [7.961, 4.397, 17.429], [6.272, 7.835, 24.441], [4.521, 2.624, 22.468], [8.024, 7.878, 22.486], [3.886, 7.666, 18.229], [5.578, 0.045, 13.02], [6.268, 5.024, 24.486], [6.267, -0.222, 24.492], [0.221, 5.068, 17.666], [2.055, 3.732, 19.683], [7.981, 7.727, 20.28], [9.694, -0.002, 18.145], [4.419, 7.528, 20.271], [5.69, 9.198, 19.977], [4.52, 0.096, 22.671], [7.902, 2.287, 20.294], [0.742, 8.702, 20.565], [4.52, 9.131, 24.068], [1.02, 0.098, 22.672], [1.02, 3.878, 24.059], [9.625, 3.253, 17.395], [4.522, 7.876, 22.485], [6.832, 5.305, 18.648], [8.018, 3.876, 24.057], [8.56, 2.357, 15.932], [2.77, -0.219, 24.489], [2.334, 7.827, 16.292], [4.456, 2.207, 18.827], [8.582, 5.912, 19.534], [2.772, 6.467, 22.966], [9.766, 2.585, 24.432], [9.81, 3.503, 19.708], [6.747, 2.075, 14.133], [2.283, 9.103, 17.985], [0.966, 1.955, 20.018], [9.773, 7.837, 24.442], [4.463, 0.283, 19.971], [9.751, 1.277, 20.879], [1.021, -0.144, 19.348], [8.021, 5.352, 22.673], [9.769, 1.215, 22.96], [0.256, 3.73, 15.536], [9.772, 6.468, 22.967], [2.772, 5.025, 24.486], [2.831, 1.361, 20.814], [6.24, 6.632, 20.823], [9.872, 7.185, 20.988], [0.414, 1.807, 18.031], [2.771, 2.585, 24.424], [1.015, 2.625, 22.475], [9.771, -0.22, 24.493], [2.77, 1.214, 22.955], [8.02, 2.625, 22.471], [2.874, 6.443, 20.894], [9.77, 5.025, 24.487], [1.022, 5.35, 22.672], [0.631, 9.645, 16.808], [1.02, 7.875, 22.485], [4.284, 1.669, 16.659], [1.02, 9.132, 24.067], [6.271, 6.467, 22.965], [6.269, 2.583, 24.426], [0.896, 8.648, 14.948], [6.662, 3.831, 19.981], [3.828, 0.001, 17.945], [4.521, 5.35, 22.668], [2.77, 7.837, 24.439], [8.082, 5.062, 12.486], [1.719, 7.302, 13.717], [7.349, 7.541, 12.887], [0.201, 5.399, 19.616], [6.422, 8.967, 17.114], [7.774, 10.023, 14.187], [6.017, 6.278, 14.443], [2.821, 3.096, 16.325], [9.43, 5.015, 14.209], [4.954, 10.318, 10.467], [9.003, 9.385, 12.043], [1.889, 2.403, 13.888], [4.096, 3.694, 20.184], [6.232, 1.231, 20.796], [5.107, 2.203, 11.509], [7.154, 6.589, 10.93], [6.98, 7.379, 18.402], [8.306, 9.554, 17.098], [3.038, 9.165, 20.23], [8.834, 3.52, 11.299], [9.26, 9.241, 19.726], [3.269, 6.018, 17.154], [4.603, 5.275, 18.864]]}, "run_times": ["melt and quench of 2 cells with the learned potential PET-MAD, 64 runs (167 atoms): 2,198 to 5,566 s each on 4 vCPUs (AMD EPYC, Intel Xeon).", "r²SCAN relaxation, 126 runs (167 atoms): 464 to 2,508 s each on 16 vCPUs (AMD EPYC, Intel Xeon).", "HSE06 single point, 4 runs (167 atoms): 649 to 1,400 s each on 16 vCPUs (AMD EPYC, Intel Xeon)."]}